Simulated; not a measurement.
{"formula": "WMo2Fe", "space_group": "Cmmm", "property": "magnetocrystalline anisotropy and orbital moments", "method": {"name": "r²SCAN with spin–orbit coupling, in the projected form, by second variation, summed by tetrahedra", "program": "dft", "known_error": "On 20 ferromagnetic metals in our tests, given their measured structures and orders, it had the measured easy direction for 16 and the anisotropy constant within a factor of two for 10, but another order can reverse its sign. r²SCAN has no unique form for spins that can tilt. On 60 random magnets with small cells, in the DFT code but with smearing, older PAW data and coarser k-meshes, the spin–orbit part in its multicollinear form, which we trust less, differed from the projected form's by a median of 21%, and had the other sign for 6. In the projected form, second variation came within 10% of self-consistent runs for 56 of the 58 of those that had both."}, "notes": ["With so heavy an element, second variation can be a third off a self-consistent result.", "The anisotropy is for 0 K, and includes the dipolar energy. We haven't tested the orbital moments against measurements.", "The remaining notes are on the crystal's structure and ground state.", "r²SCAN puts the magnetic metals Cr, Fe and Co too low in energy beside many of their compounds, so one that has been made can seem unstable, most of all where that element is among its competing phases.", "r²SCAN can give a metal moments that are too large, or that the real one lacks, and can choose the wrong order."], "values": {"anisotropy_constant_MJ_per_m3": 2.09, "anisotropy_energy_meV_per_magnetic_atom": 0.77, "easy_axis": "a", "hard_axis": "b", "direction_is_clear_of_the_k_point_error": true, "orbital_moments_μB": {"spins along a": {"Mo": 0.006, "Fe": 0.088}, "spins along c": {"Mo": 0.002, "Fe": 0.073}}}, "structure": {"cell": {"a": 3.152, "b": 4.341, "c": 8.679}, "sites": [["W", "2a", 0, 0, 0], ["Mo", "4l", 0, 0.5, 0.2597], ["Fe", "2d", 0, 0, 0.5]], "relaxed_in": "r²SCAN", "starting_structure": "a calculated one from the Alexandria database"}, "ground_state": {"method": "r²SCAN", "program": "dft", "energy_above_hull_meV_per_atom": 91, "magnetic_order": "antiferromagnetic"}, "notes_on_the_results": {"notes": ["In the calculated order, spins are parallel out to 8.17 Å, and opposed in half of the Fe–Fe pairs at 8.68 Å and in all at 9.08 Å. The real crystal's pattern can be another.", "Spin–orbit coupling is added to the collinear state by second variation. In r²SCAN the spin moments within atomic spheres are Mo ±0.07, Fe ±2.77 μB.", "The easiest direction is a. Spins along c cost 0.77 meV per magnetic atom more, and along b, the hardest, 0.82. The barrier between the first two is K = 2.09 MJ/m³, to within about 0.09 from the k-points and how they are summed.", "In meV per magnetic atom, the energy along c less that along a is made of +0.64 from spin–orbit coupling in second variation with smearing, +0.00 from removing the smearing and +0.13 from the dipolar fields between the atoms (without a sample's shape). Half the change in each element's spin–orbit energy is W +0.35, Mo +0.20, Fe +0.10. That splits what two elements cause together equally between them, and would add up to the first part if second order were exact.", "Orbital moments are means over a site's atoms, projected on orthogonalised (Löwdin) atomic orbitals, in second variation, and positive where parallel to the atom's spin.", "The dipolar part is summed over the spin density of the run without spin–orbit coupling. It leaves out each atom's field on itself, taking an atom to be all the points that lie nearest to it.", "In its projected form, r²SCAN sees the spin density only along the direction that is being tested, so a tilt of the spins away from that direction has no exchange field.", "The finest k-mesh has 3,136 points. The directions' energies are summed on it by tetrahedra, which have no smearing but converge more slowly with the k-mesh. The density, the spin and orbital moments and the elements' shares have a Gaussian smearing of 0.1 eV. The PAW data and the cutoff, of 561 eV, are the defaults of the DFT code."]}, "run_times": {"this_property": ["r²SCAN single point (8 atoms, 392 k-points, spin-polarised): 66 s on 4 vCPUs (Intel Xeon).", "NumPy and SciPy, dipolar sum over the spin density: 7 s on 4 vCPUs (Intel Xeon).", "r²SCAN single point with force-theorem magnetic anisotropy, continued from the converged state (8 atoms, 392 k-points, 3,136-point k-mesh for the non-self-consistent bands, spin-polarised): 9.9 min on 4 vCPUs (Intel Xeon).", "Together these used 45 vCPU-minutes."]}}